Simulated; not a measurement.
{"formula": "CaAl2SiO6", "space_group": "C2", "property": "piezoelectric response", "method": {"name": "r²SCAN, from the Berry phases and stresses of strained cells, the Born charges and the vibrations at Γ, at 0 K", "program": "dft", "known_error": "In our tests of r²SCAN on three crystals like wurtzite, d₃₃ was 2 to 20% from the measured one, and a soft crystal's coefficients, or those whose electrons' and atoms' parts largely cancel, can be much further off."}, "notes": ["The coefficients are the independent ones of one domain, in Voigt's notation, with x along a and y in the plane of a and b. e is for a held strain, and d for a free crystal. Both change sign in the inverted crystal.", "The remaining notes are on the crystal's structure and ground state.", "The gap in r²SCAN is typically 20 to 30% too narrow, by our tests."], "caution": "Some of these results are doubtful; see the notes after them.", "values": {"largest_longitudinal_e_C_per_m2": 0.13, "largest_longitudinal_d_pC_per_N": 0.7, "largest_shear_d_pC_per_N": 1.6, "size_of_hydrostatic_d_pC_per_N": 0.1, "largest_longitudinal_g_mV_m_per_N": 9.3, "largest_thickness_coupling_k2_percent": 0.1, "largest_shear_thickness_coupling_k2_percent": 0.3, "largest_clamped_film_e31f_C_per_m2": 0.18, "largest_harvesting_figure_GPa": 0.43, "e_C_per_m2": {"e14": 0.1, "e16": -0.09, "e21": 0.15, "e22": 0.07, "e23": -0.14, "e25": 0.07, "e34": -0.06, "e36": 0.0}, "d_pC_per_N": {"d14": 1.2, "d16": -1.2, "d21": 0.7, "d22": 0.2, "d23": -0.8, "d25": 0.7, "d34": -0.6, "d36": 0.2}, "elastic_constants_GPa": {"C11": 264, "C12": 96.9, "C13": 90.1, "C22": 263, "C23": 92.3, "C33": 290, "C44": 106, "C55": 74.6, "C66": 91.4, "C15": 25.6, "C25": 21.1, "C35": 6.8, "C46": 17.1}}, "structure": {"cell": {"a": 9.604, "b": 8.633, "c": 5.281, "beta": 105.93}, "sites": [["Ca", "2a", 0, 0, 0], ["Ca", "2b", 0, 0.3775, 0.5], ["Al", "2a", 0, 0.5996, 0], ["Al", "2b", 0, 0.7789, 0.5], ["Al", "4c", 0.2146, 0.2878, 0.0368], ["Si", "4c", 0.2091, 0.0931, 0.5323], ["O", "4c", 0.0959, 0.7712, 0.8627], ["O", "4c", 0.1134, 0.6071, 0.3825], ["O", "4c", 0.1283, 0.4597, 0.928], ["O", "4c", 0.1389, 0.9244, 0.4458], ["O", "4c", 0.1431, 0.2031, 0.2756], ["O", "4c", 0.1459, 0.1636, 0.7628]], "relaxed_in": "r²SCAN", "starting_structure": "a calculated one from the Open Quantum Materials Database"}, "ground_state": {"method": "r²SCAN", "program": "dft", "energy_above_hull_meV_per_atom": 21, "magnetic_order": "none"}, "notes_on_the_results": {"notes": ["The longitudinal e is largest in size along (x, y, z) = (−0.40, 0.53, 0.75), at −0.13 C/m². Of that, −0.03 comes from the electrons with the atoms held, and −0.10 from the atoms' shifts, to which the vibration at 472 cm⁻¹ (72% O and 24% Al, by kinetic energy) gives −0.07.", "A plate's most nearly longitudinal thickness vibration has a coupling k² of up to 0.1%, with the plate's normal along (x, y, z) = (−0.49, 0.53, 0.69). Along it, the static permittivity with the cell held is 9.1, and the stiffness against stretching is 243 GPa. A shear thickness vibration's k² is up to 0.3%, with the normal along (x, y, z) = (−0.81, 0.00, 0.59). Its motion is along (x, y, z) = (0.00, 1.00, 0.00), with an e of 0.13 C/m² in size and a stiffness at zero field of 80.0 GPa. The static permittivity along that normal is 9.3.", "In a film that its substrate holds in the plane, the transverse coefficient e₃₁,f, which is the charge on its faces for a stretch in the plane, is up to 0.18 C/m² in size, with the film's normal along b. With that normal, e₃₁,f is −0.18 C/m² for a stretch along (x, y, z) = (−0.20, 0.00, 0.98), against +0.13 for one across that. Of the −0.18, −0.06 comes from the electrons with the atoms held, and −0.12 from the atoms' shifts, to which the vibration at 472 cm⁻¹ (72% O and 24% Al, by kinetic energy) gives −0.22. The harvesting figure e₃₁,f²/ε is up to 0.43 GPa, with the normal along b, where the film's relative permittivity is 8.3.", "In size, the largest longitudinal d is 0.7 pC/N, along (x, y, z) = (−0.46, 0.55, 0.70). The largest voltage coefficient g of a plate with electrodes on its faces, which is d over the free crystal's permittivity, both along its normal, is 9.3 mV m/N, along (x, y, z) = (−0.46, 0.56, 0.69). The largest shear coefficient of any cut is 1.6 pC/N in size, with the field along (x, y, z) = (−0.84, 0.00, 0.54), and the shear in a plane that contains the field. The hydrostatic coefficient, which is the polarisation that an equal pressure on all sides gives, is 0.1 pC/N in size. For a field along the polar axis, in whichever sense gives the larger result, the least of the three principal strain coefficients is −0.7 pC/N. That is no further from zero than its error of 0.8 pC/N, so its sign isn't settled."]}, "run_times": {"this_property": ["r²SCAN DFPT Γ-point phonons, permittivity and Born charges with their ground state (20 atoms, 48 k-points, further k-points of its own for the field's response): 84 s on 16 vCPUs (Intel Xeon).", "r²SCAN single point with Berry-phase polarisation, 5 runs (20 atoms, 80 k-points): 22 to 33 s each on 4 vCPUs (Intel Xeon), summing to 2.3 min.", "r²SCAN single point with Berry-phase polarisation, 4 runs (20 atoms, 80 k-points): 11 to 16 s each on 16 vCPUs (Intel Xeon), summing to 57 s.", "Together these used 47 vCPU-minutes."]}}